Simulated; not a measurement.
{"formula": "GaN", "space_group": "P6_3mc", "property": "a first look at the mean thermal expansion and, from orthorhombic up, each axis's", "method": {"name": "quasi-harmonic phonons in a learned potential, starting from the crystal as relaxed in r²SCAN", "program": "the learned potential PET-OMat", "settings": {"potential": "PET-OMat"}, "run_in": "PET-OMat", "by_quantity": ["bulk modulus: PET-OMat, Reuss's bound at 300 K, on a structure that the potential relaxed and DFT didn't", "Grüneisen parameter: PET-OMat, quasi-harmonic to first order, on a structure that the potential relaxed and DFT didn't, at 300 K", "heat capacity: PET-OMat, quasi-harmonic to first order, at constant pressure, on a structure that the potential relaxed and DFT didn't, at 300 K", "linear thermal expansion: PET-OMat, quasi-harmonic to first order, on a structure that the potential relaxed and DFT didn't, at 300 K; a mean over directions", "mean linear thermal expansion: PET-OMat, quasi-harmonic to first order, on a structure that the potential relaxed and DFT didn't; a mean over directions"], "in_general": "The potential, not DFT, relaxes the crystal, whose phonons are calculated with it pulled and pushed. Grüneisen's relation gives the expansion, at the volume of 0 K. A potential's phonons can change erratically with strain. Which axis expands most is often wrong. The potential gives the forces and stresses. Our own scripts relax the crystal and take its compliance and force constants by finite differences, phonopy interpolates those, and the scripts sum over the modes.", "caveats": ["This first-order formula was chosen here over the full quasi-harmonic one because it matched measured expansions better, and this crystal may have been among those compared."]}, "caution": "Some of these results are doubtful; see the notes after them.", "values": {"mean_linear_thermal_expansion_at_300_K_by_a_learned_potential_in_10⁻⁶/K": 4.3, "mean_linear_thermal_expansion_from_300_to_1000_K_by_a_learned_potential_in_10⁻⁶/K": 6.0, "mean_Grüneisen_parameter_at_300_K_by_a_learned_potential": 0.85, "thermal_pressure_coefficient_at_300_K_by_a_learned_potential_in_MPa/K": 2.15, "Reuss_bulk_modulus_at_300_K_by_a_learned_potential_in_GPa": "164.6 (and 169.2 at 0 K without vibrations)", "heat_capacity_at_constant_pressure_at_300_K_by_a_learned_potential_in_J/(K·mol_of_atoms)": 18.2, "thermal_expansion_along_a_at_300_K_by_a_learned_potential_in_10⁻⁶/K": 3.8, "thermal_expansion_along_b_at_300_K_by_a_learned_potential_in_10⁻⁶/K": 3.8, "thermal_expansion_along_c_at_300_K_by_a_learned_potential_in_10⁻⁶/K": 5.4}, "structure": {"cell": {"a": 3.183, "c": 5.183}, "sites": [["Ga", "2b", "1/3", "2/3", 0], ["N", "2b", "1/3", "2/3", 0.3769]], "relaxed_in": "r²SCAN", "starting_structure": "a calculated one from the Materials Project"}, "notes_on_the_results": {"notes": ["Thermal expansion, quasi-harmonic to first order, in the learned potential PET-OMat, which learned PBE. The potential itself relaxed the crystal, to 11.76 Å³ per atom, and every value here is for that structure, which DFT didn't relax. The phonons are on a dense mesh, with the crystal pulled and pushed a little. The axes are those of its cell in P6_3mc, with a = 3.22 and c = 5.24 Å. The values along them are very unsure: the length of our pulls alone can part two equivalent directions by 10 × 10⁻⁶/K, as it did when hcp Zr was treated as orthorhombic. It leaves out electrons, spins, defects, melting and other changes of phase, and any anharmonicity beyond the modes' shift with strain.", "At 300 K the mean linear coefficient is 4.3 × 10⁻⁶/K: 3.8 across c and 5.4 along c. The mean coefficient is 0.8 at 100 K, 2.8 at 200 K, 5.2 at 400 K, 5.7 at 500 K, 6.2 at 700 K, 6.5 at 1000 K and 6.7 at 1300 K, and averages 6.0 from 300 to 1000 K. The modes and the stiffness are kept as at 0 K, so a real crystal's coefficient usually rises further when hot.", "At 300 K the coefficient is the mean Grüneisen parameter, 0.85, times the heat capacity, 2.54 J/(K cm³), over three times the bulk modulus, 165.5 GPa by Reuss's bound, all at the volume that zero-point motion gives at 0 K. The first two multiply to the thermal pressure coefficient, by which the pressure rises at fixed volume: 2.15 MPa/K.", "The lower half of the modes, at 205 cm⁻¹ on average and with 93% of their kinetic energy on Ga, have a Grüneisen parameter of 0.51, and add 1.6 × 10⁻⁶/K to the mean coefficient. For the upper half (590 cm⁻¹, 93% on N) those are 1.43 and 2.7.", "If the cell were held, the thermal pressure would grow by 2.01 across c and 2.43 along c, in MPa/K. The compliances that turn that into strain, at the volume of 0 K, are S₁₁ + S₁₂ = 2.47, S₁₃ = −0.48 and S₃₃ = 3.01 per TPa.", "Zero-point motion changes the static crystal's volume by +0.73%, and warming to 300 K by a further +0.17%. That takes the bulk modulus from the static crystal's 169.2 GPa to 164.6. The heat capacity at 300 K is 18.1 J/(K·mol of atoms) at constant volume, and 18.2 at constant pressure."], "on_the_method": {"caveats": ["The phonons are on a dense mesh, with the crystal pulled and pushed a little. The axes are those of its cell in P6_3mc, with a = 3.22 and c = 5.24 Å. The values along them are very unsure: the length of our pulls alone can part two equivalent directions by 10 × 10⁻⁶/K, as it did when hcp Zr was treated as orthorhombic. It leaves out electrons, spins, defects, melting and other changes of phase, and any anharmonicity beyond the modes' shift with strain."]}}, "run_times": {"this_calculation": ["The learned potential PET-OMat, relaxation (4 atoms): 12 s on 4 vCPUs (AMD EPYC).", "The learned potential PET-OMat, relaxation, and quasi-harmonic phonons in supercells (4-atom unit cell): 56 s on 4 vCPUs (AMD EPYC).", "Together these used 4.5 vCPU-minutes."]}}